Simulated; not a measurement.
{"series": "The ions of Hf(NMe2)ₙ(OH)2, in the gas", "what_changes": "the number of NMe2 ligands, n", "about": "These values are gathered from the members' own records, and the series may have further members that aren't given here. A pair of members is compared in the methods that have both. The methods disagree on it if two put it in opposite orders, each by more than any stated margin, and it's otherwise too close to tell if one is within that margin. Signs are counted likewise. A percentage is null where the mean size is within the margin. Agreement between methods doesn't show that they're right.", "quantities": [{"quantity": "the vertical ionisation energy, in eV", "methods_and_checks": ["Single points in PySCF, in a triple-zeta basis with diffuse functions (quadruple zeta for CCSD(T)), on ωB97X-D3(BJ) structures, with a shared spin–orbit shift and, unless the value is vertical, zero-point energy. A member may never have been made. The check that follows covers only the members that are marked as within it. On 24 measured vertical ionisation energies of transition metals' compounds (d⁰ and d¹⁰ halides and oxides, metallocenes and two carbonyls), ωB97M-V is off by a mean of 0.22 eV (2.3%), which passes the limit of 5% that was set beforehand, as do its trends."], "members": [{"member": "Hf(OH)2", "ωB97M-V": 7.08, "PBE0-D3(BJ)": 6.85, "r²SCAN-D4": 6.65, "B2GP-PLYP-D3(BJ)": 6.93, "CCSD(T)": 7.08}, {"member": "Hf(NMe2)(OH)2", "ωB97M-V": 6.12, "PBE0-D3(BJ)": 6.18, "r²SCAN-D4": 6.24, "B2GP-PLYP-D3(BJ)": 6.1, "CCSD(T)": 6.12}, {"member": "Hf(NMe2)2(OH)2", "ωB97M-V": 7.72, "PBE0-D3(BJ)": 7.31, "r²SCAN-D4": 7.07, "B2GP-PLYP-D3(BJ)": 7.56}], "agreement": {"margin": 0.05, "all methods": {"on_each_member's_sign": {"agree": 3, "disagree": 0}, "on_each_pair's_order": {"agree": 3, "disagree": 0}}, "PBE0-D3(BJ) against ωB97M-V": {"on_each_member's_sign": {"agree": 3, "disagree": 0}, "on_each_pair's_order": {"agree": 3, "disagree": 0}, "mean_difference": -0.193, "mean_absolute_difference_as_percent_of_the_mean_size": 3.3, "mean_absolute_difference_in_changes_between_members_as_percent_of_their_mean_size": 29.4}, "r²SCAN-D4 against ωB97M-V": {"on_each_member's_sign": {"agree": 3, "disagree": 0}, "on_each_pair's_order": {"agree": 3, "disagree": 0}, "mean_difference": -0.32, "mean_absolute_difference_as_percent_of_the_mean_size": 5.7, "mean_absolute_difference_in_changes_between_members_as_percent_of_their_mean_size": 48.1}, "B2GP-PLYP-D3(BJ) against ωB97M-V": {"on_each_member's_sign": {"agree": 3, "disagree": 0}, "on_each_pair's_order": {"agree": 3, "disagree": 0}, "mean_difference": -0.11, "mean_absolute_difference_as_percent_of_the_mean_size": 1.6, "mean_absolute_difference_in_changes_between_members_as_percent_of_their_mean_size": 8.7}, "CCSD(T) against ωB97M-V": {"on_each_member's_sign": {"agree": 2, "disagree": 0}, "on_each_pair's_order": {"agree": 1, "disagree": 0}, "mean_difference": 0.0, "mean_absolute_difference_as_percent_of_the_mean_size": 0.0, "mean_absolute_difference_in_changes_between_members_as_percent_of_their_mean_size": 0.0}}}, {"quantity": "the adiabatic ionisation energy, in eV", "methods_and_checks": ["Single points in PySCF, in a triple-zeta basis with diffuse functions (quadruple zeta for CCSD(T)), on ωB97X-D3(BJ) structures, with a shared spin–orbit shift and, unless the value is vertical, zero-point energy. A member may never have been made. Each ion has the lowest form that any start reached. Other isomers weren't searched for, and may lie lower. The check that follows covers only the members that are marked as within it. On 23 measured adiabatic ionisation energies of transition metals' compounds (small oxides, carbonyls, Cp compounds and three monofluorides), ωB97M-V is off by a mean of 0.22 eV (2.9%), which passes the limit of 5% that was set beforehand, as do its trends."], "members": [{"member": "Hf(OH)2", "ωB97M-V": 6.66, "PBE0-D3(BJ)": 6.37, "r²SCAN-D4": 6.1, "B2GP-PLYP-D3(BJ)": 6.55, "CCSD(T)": 6.73}, {"member": "Hf(NMe2)(OH)2", "ωB97M-V": 5.93, "PBE0-D3(BJ)": 5.97, "r²SCAN-D4": 6.02, "B2GP-PLYP-D3(BJ)": 5.93, "CCSD(T)": 5.98}, {"member": "Hf(NMe2)2(OH)2", "ωB97M-V": 7.13, "PBE0-D3(BJ)": 6.86, "r²SCAN-D4": 6.69, "B2GP-PLYP-D3(BJ)": 7.08}], "agreement": {"margin": 0.05, "all methods": {"on_each_member's_sign": {"agree": 3, "disagree": 0}, "on_each_pair's_order": {"agree": 3, "disagree": 0}}, "PBE0-D3(BJ) against ωB97M-V": {"on_each_member's_sign": {"agree": 3, "disagree": 0}, "on_each_pair's_order": {"agree": 3, "disagree": 0}, "mean_difference": -0.173, "mean_absolute_difference_as_percent_of_the_mean_size": 3.0, "mean_absolute_difference_in_changes_between_members_as_percent_of_their_mean_size": 27.5}, "r²SCAN-D4 against ωB97M-V": {"on_each_member's_sign": {"agree": 3, "disagree": 0}, "on_each_pair's_order": {"agree": 3, "disagree": 0}, "mean_difference": -0.303, "mean_absolute_difference_as_percent_of_the_mean_size": 5.5, "mean_absolute_difference_in_changes_between_members_as_percent_of_their_mean_size": 54.2}, "B2GP-PLYP-D3(BJ) against ωB97M-V": {"on_each_member's_sign": {"agree": 3, "disagree": 0}, "on_each_pair's_order": {"agree": 3, "disagree": 0}, "mean_difference": -0.0533, "mean_absolute_difference_as_percent_of_the_mean_size": 0.8, "mean_absolute_difference_in_changes_between_members_as_percent_of_their_mean_size": 9.2}, "CCSD(T) against ωB97M-V": {"on_each_member's_sign": {"agree": 2, "disagree": 0}, "on_each_pair's_order": {"agree": 1, "disagree": 0}, "mean_difference": 0.06, "mean_absolute_difference_as_percent_of_the_mean_size": 1.0, "mean_absolute_difference_in_changes_between_members_as_percent_of_their_mean_size": 2.7}}}, {"quantity": "the adiabatic electron affinity, in eV", "methods_and_checks": ["Single points in PySCF, in a triple-zeta basis with diffuse functions (quadruple zeta for CCSD(T)), on ωB97X-D3(BJ) structures, with a shared spin–orbit shift and, unless the value is vertical, zero-point energy. A member may never have been made. Each ion has the lowest form that any start reached. Other isomers weren't searched for, and may lie lower. The check that follows covers only the members that are marked as within it. On 36 measured adiabatic electron affinities of transition metals' compounds (mostly oxides and carbonyls, with only two halides), ωB97M-V is off by a mean of 0.20 eV (9.8%), which passes the limit of 12% that was set beforehand, as do its trends."], "members": [{"member": "Hf(OH)2", "ωB97M-V": 0.1, "PBE0-D3(BJ)": 0.25, "r²SCAN-D4": 0.48, "B2GP-PLYP-D3(BJ)": 0.15, "CCSD(T)": 0.15}, {"member": "Hf(NMe2)(OH)2", "ωB97M-V": 0.34, "PBE0-D3(BJ)": 0.32, "r²SCAN-D4": 0.25, "B2GP-PLYP-D3(BJ)": 0.37, "CCSD(T)": 0.47}, {"member": "Hf(NMe2)2(OH)2", "note": "No form of Hf(NMe2)2(OH)2⁻ was found that holds its electron and lies less than 1 eV above Hf(NMe2)2(OH)2, in ωB97X-D3(BJ) and without zero-point energy."}], "agreement": {"margin": 0.05, "all methods": {"on_each_member's_sign": {"agree": 2, "disagree": 0}, "on_each_pair's_order": {"agree": 0, "disagree": 1}}, "PBE0-D3(BJ) against ωB97M-V": {"on_each_member's_sign": {"agree": 2, "disagree": 0}, "on_each_pair's_order": {"agree": 1, "disagree": 0}, "mean_difference": 0.065, "mean_absolute_difference_as_percent_of_the_mean_size": 38.6, "mean_absolute_difference_in_changes_between_members_as_percent_of_their_mean_size": 70.8}, "r²SCAN-D4 against ωB97M-V": {"on_each_member's_sign": {"agree": 2, "disagree": 0}, "on_each_pair's_order": {"agree": 0, "disagree": 1}, "mean_difference": 0.145, "mean_absolute_difference_as_percent_of_the_mean_size": 106.8, "mean_absolute_difference_in_changes_between_members_as_percent_of_their_mean_size": 195.8}, "B2GP-PLYP-D3(BJ) against ωB97M-V": {"on_each_member's_sign": {"agree": 2, "disagree": 0}, "on_each_pair's_order": {"agree": 1, "disagree": 0}, "mean_difference": 0.04, "mean_absolute_difference_as_percent_of_the_mean_size": 18.2, "mean_absolute_difference_in_changes_between_members_as_percent_of_their_mean_size": 8.3}, "CCSD(T) against ωB97M-V": {"on_each_member's_sign": {"agree": 2, "disagree": 0}, "on_each_pair's_order": {"agree": 1, "disagree": 0}, "mean_difference": 0.09, "mean_absolute_difference_as_percent_of_the_mean_size": 40.9, "mean_absolute_difference_in_changes_between_members_as_percent_of_their_mean_size": 33.3}}}, {"quantity": "the peak of the total cross section for ionisation by electrons, in Å²", "methods_and_checks": ["The binary-encounter-Bethe (BEB) model, on PySCF's Hartree–Fock orbitals with its threshold moved to DFT's ionisation energy, or on G₀W₀'s levels from ωB97X-D3(BJ). Both have core potentials beyond Ne. On 1 measured peak cross section of a transition metal's compound, BEB on Hartree–Fock's levels is off by 0.30 Å² (2.0%), but that is too few to judge."], "members": [{"member": "Hf(OH)2", "BEB on Hartree–Fock's levels": 8.57, "BEB on G₀W₀'s levels": 9.87}, {"member": "Hf(NMe2)(OH)2", "BEB on Hartree–Fock's levels": 16.0, "BEB on G₀W₀'s levels": 18.4}, {"member": "Hf(NMe2)2(OH)2", "BEB on Hartree–Fock's levels": 23.1, "BEB on G₀W₀'s levels": 26.7}], "agreement": {"BEB on G₀W₀'s levels against BEB on Hartree–Fock's levels": {"on_each_member's_sign": {"agree": 3, "disagree": 0}, "on_each_pair's_order": {"agree": 3, "disagree": 0}, "mean_difference": 2.43, "mean_absolute_difference_as_percent_of_the_mean_size": 15.3, "mean_absolute_difference_in_changes_between_members_as_percent_of_their_mean_size": 15.8}}}, {"quantity": "the mean static electronic polarisability, in Å³", "methods_and_checks": ["ωB97M-V without its VV10 term, in PySCF, with all electrons in x2c-TZVPPall and diffuse functions. The polarisability is the electronic part alone, from the dipole in small static fields. The check that follows covers only the members that are marked as within it. On 16 measured polarisabilities (of hydrides, halides, three metallocenes and OsO4), ωB97M-V is off by a mean of 0.31 Å³ (3.6%), which passes the limit of 6% that was set beforehand, as do its trends."], "members": [{"member": "Hf(OH)2", "ωB97M-V": 11.9}, {"member": "Hf(NMe2)(OH)2", "ωB97M-V": 14.5}, {"member": "Hf(NMe2)2(OH)2", "ωB97M-V": 17.8}]}]}